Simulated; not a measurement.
{"formula": "CaAlSn", "space_group": "Pnma", "property": "electric field gradients and quadrupole couplings", "method": {"name": "r²SCAN", "program": "dft", "known_error": "In our tests on 74 crystals, 83 quadrupole couplings of various elements lay typically 10% from the measured ones, and within 25% four times in five, though small ones can be far off."}, "notes": ["The gradients are for atoms at rest. Vzz is the tensor's principal value of largest size. A coupling is the size of eQVzz/h, for the isotope's tabulated quadrupole moment Q (Stone, IAEA, INDC(NDS)-0833, 2021).", "Spin–orbit coupling is left out, which can move the gradients at and beside Sn. In our tests it moved some heavy elements' by next to nothing, and Bi's in Bi₂Se₃ by over half."], "caution": "Some of these results are doubtful; see the notes after them.", "values": {"sites": {"Ca": {"Vzz_1e21_V_per_m2": 0.37, "asymmetry": 0.12, "isotope": "43Ca", "quadrupole_coupling_size_MHz": 0.361, "highest_NQR_line_MHz": 0.077}, "Al": {"Vzz_1e21_V_per_m2": 0.9, "asymmetry": 0.3, "Vzz_axis": "towards a neighbouring Sn", "isotope": "27Al", "quadrupole_coupling_size_MHz": 3.17, "highest_NQR_line_MHz": 0.936}, "Sn": {"Vzz_1e21_V_per_m2": 10.1, "asymmetry": 0.55}}}, "structure": {"cell": {"a": 7.392, "b": 4.56, "c": 8.917}, "sites": [["Ca", "4c", 0.0111, 0.25, 0.1841], ["Al", "4c", 0.1675, 0.25, 0.5836], ["Sn", "4c", 0.2851, 0.25, 0.9014]], "relaxed_in": "r²SCAN", "starting_structure": "a calculated one from the Alexandria database"}, "ground_state": {"method": "r²SCAN", "program": "dft", "energy_above_hull_meV_per_atom": 70, "magnetic_order": "none"}, "notes_on_the_results": {"notes": ["By Löwdin's projections, Al's p orbital along the axis of Vzz holds 0.68 electrons, and the two across it 0.72 each on average. These counts move charge from anions to cations, so they compare only between sites with like neighbours, and to about 0.03 electron. In our tests an imbalance of under 0.2 electron followed the gradient poorly.", "At Ca and Sn, a coarser mesh of k-points may change the gradient by up to a quarter, or by 0.04 × 10²¹ V/m² where it is small.", "The remaining notes are on the crystal's structure and ground state.", "Another structure of this formula, one built by analogy with a form of CaGaSn, in space group P6_3/mmc, lies 59 meV per atom below the crystal."]}, "run_times": {"this_property": ["r²SCAN single point with electric field gradients, 2 runs (12 atoms): 12 s (320 k-points) and 15 s (600 k-points) on 16 vCPUs (AMD EPYC).", "r²SCAN single point (12 atoms, 320 k-points): 14 s on 16 vCPUs (AMD EPYC).", "Together these used 11 vCPU-minutes."]}}